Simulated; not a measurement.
{"conductor": "Ir (fcc)", "boundary": "Σ53 (6-41)[11-2] symmetric tilt boundary", "disorientation_deg": 27.5, "series": ["The resistance of grain boundaries in Ir (fcc): symmetric tilt about [11-2]", "The resistance of the Σ53 (6-41)[11-2] symmetric tilt boundary in cubic conductors"], "method": "Landauer transmission at zero bias between two semi-infinite perfect crystals, from plane-wave PAW DFT in our DFT code, in r²SCAN, PBEsol, LAK (the meta-GGA of Lebeda, Aschebrock and Kümmel) and PBEsol+SOC (with spin–orbit coupling), all on one structure. The junction's potential comes from a slab of 182 atoms, with about 15 Å or more of each crystal, k-points that span 38 Å or more, a Gaussian smearing of 0.1 eV and no search for lower electronic states. Each crystal's potential comes from a bulk run of its own. The plane waves fade out smoothly around 570 eV in r²SCAN, 330 eV in PBEsol, 570 eV in LAK and 330 eV in PBEsol+SOC. The conductance per area, G, is averaged over the electrons' energies at 300 K, with the atoms at rest, and is summed over 278 inequivalent k-points in r²SCAN, which the program refined. With G₁ and G₂ the perfect crystals' ballistic conductances, the specific resistance is 1/G − (1/G₁ + 1/G₂)/2, a formula that takes the arriving electrons' directions to be randomised. 1 fΩ m² is 10⁻¹⁵ Ω m². In r²SCAN, PBEsol, LAK and PBEsol+SOC we left out the program's second self-consistent run, at 300 K and on refined k-points.", "structure_found_by": "The clean boundary is flat, ordered and at 0 K. 2,433 trials on interatomic potentials, ranked by the learned potential PET-MAD, proposed its forms. r²SCAN relaxed the best in a periodic bicrystal, whose boundaries are about 12 Å apart, and this is the lowest that ended soundly, or the simplest that ties with it. It was then set between two perfect crystals at r²SCAN's lattice, which were held at the offset of that bicrystal's grains, and r²SCAN relaxed the 18 Å between them again, in a slab with about 7 Å or more of each.", "tests": "On 15 ordered grain boundaries in 11 conductors, 25 Å of each crystal in the slab changed the resistance by at most 0.5%. Relaxing a region about 10 Å thicker around each of those boundaries changed its resistance by at most 2%. As a second code, SIESTA with TBtrans repeated 200 of our smaller ordered boundaries in PBEsol, on the same structures and by the same formula. Of those, 95 had a guest, and 183 were drawn at random. It gave no result on 2 more. Our DFT code's whole resistance differed from SIESTA's by a median 1.3%, and by at most 20%.", "lab_check": "This method missed its lab check. As a share of what measured polycrystals show for each boundary crossed, which is itself uncertain by up to twofold, the median resistance of clean coincidence boundaries was about 90% in Al, 20% in Cu and 20% in Ni. Against less certain measurements it was about 50% in Au and 80% in Mo. Aluminium's coherent twin resisted 9 times as much as in its one measurement, in each of two programs. Earlier studies by this method missed too, as real boundaries in bulk metals resisted more than the calculated ones.", "doubts": ["Some of these results are doubtful; see the notes after them."], "results": {"r²SCAN": {"specific_resistance_fOhm_m2": 0.546, "conductance_per_fOhm_m2": 0.9629, "perfect_crystal's_ballistic_conductance_per_fOhm_m2": 2.03, "percent_of_channels_reflected": 52.6, "program's_estimate_of_the_k_sum's_error_in_the_conductance_percent": 0.9}, "PBEsol": {"specific_resistance_fOhm_m2": 0.534, "conductance_per_fOhm_m2": 0.9781, "perfect_crystal's_ballistic_conductance_per_fOhm_m2": 2.05, "percent_of_channels_reflected": 52.2, "program's_estimate_of_the_k_sum's_error_in_the_conductance_percent": 0.8}, "LAK": {"specific_resistance_fOhm_m2": 0.576, "conductance_per_fOhm_m2": 0.93, "perfect_crystal's_ballistic_conductance_per_fOhm_m2": 2.0, "percent_of_channels_reflected": 53.5, "program's_estimate_of_the_k_sum's_error_in_the_conductance_percent": 0.8}, "PBEsol+SOC": {"specific_resistance_fOhm_m2": 0.566, "conductance_per_fOhm_m2": 0.9244, "perfect_crystal's_ballistic_conductance_per_fOhm_m2": 1.94, "percent_of_channels_reflected": 52.3, "program's_estimate_of_the_k_sum's_error_in_the_conductance_percent": 0.9}}, "range_across_methods_as_percent_of_their_mean": 7.5, "resistivity_that_one_such_boundary_across_a_line_every_10_nm_would_add_uOhm_cm": {"r²SCAN": 5.46, "PBEsol": 5.34, "LAK": 5.76, "PBEsol+SOC": 5.66}, "copper_calculated_likewise": {"boundary": "Σ53 (6-41)[11-2] symmetric tilt boundary", "specific_resistance_fOhm_m2": {"r²SCAN": 0.0961, "PBEsol": 0.0959, "LAK": 0.0994}, "this_boundary's_over_that": {"r²SCAN": 5.7, "PBEsol": 5.6, "LAK": 5.8}}, "the_boundary": {"about": "In r²SCAN, for the clean boundary in the periodic bicrystal. A bond joins atoms within 3.28 Å. An atom is disturbed if its neighbours lie, as a root mean square, over a tenth of the shortest bond from their places in either grain.", "lattice_constants_A": [3.845, 3.845, 3.845], "energy_J_m2": 1.834, "excess_volume_A3_per_A2": 0.37, "repeat's_area_A2": 53.8, "the_boundary's_plane_is": "a glide plane", "disturbed_atoms_per_nm2": 33.4, "net_bonds_missing_per_nm2": 22.3, "shortest_distances_A": {"bicrystal": {"Ir–Ir": 2.49}, "bulk": {"Ir–Ir": 2.72}}}, "its_electrons": {"method": "r²SCAN", "percent_reflected_at_0.15_eV_below_the_Fermi_level_at_it_and_0.15_eV_above": [53, 53, 52], "least_and_most_Bader_charge_e": {"between_the_crystals": {"Ir": [-0.04, 0.04]}, "in_the_lower_crystal": {"Ir": 0.0}}}, "structure": {"repeat_in_the_plane_A": [[4.7091, 0.0, 0.0], [-1.5697, 11.4276, 0.0]], "lower_crystal": {"fills_the_heights_below_A": 3.089, "vectors_A": [[4.7091, 0.0, 0.0], [-1.5697, 11.4276, 0.0], [-0.7849, -4.6357, 0.2641]], "atoms_A": [["Ir", 3.532, 0.0, 6.126]]}, "atoms_between_A": [["Ir", -0.391, 5.286, 3.219], ["Ir", 3.534, 0.647, 3.49], ["Ir", 1.178, 7.445, 3.745], ["Ir", 0.39, 2.812, 3.998], ["Ir", 2.747, 9.591, 4.3], ["Ir", 1.96, 4.962, 4.55], ["Ir", 1.18, 0.324, 4.799], ["Ir", 3.536, 7.118, 5.06], ["Ir", 2.742, 2.487, 5.292], ["Ir", 0.392, 9.267, 5.624], ["Ir", -0.399, 4.643, 5.866], ["Ir", 3.538, -0.003, 6.125], ["Ir", 1.182, 6.792, 6.387], ["Ir", 0.388, 2.171, 6.615], ["Ir", 2.748, 8.943, 6.935], ["Ir", 1.954, 4.324, 7.185], ["Ir", -0.379, 11.09, 7.472], ["Ir", 3.533, 6.474, 7.709], ["Ir", 2.736, 1.858, 7.886], ["Ir", 0.394, 8.61, 8.275], ["Ir", -0.405, 4.0, 8.522], ["Ir", 1.979, 10.757, 8.777], ["Ir", 1.177, 6.161, 9.053], ["Ir", 0.377, 1.55, 9.191], ["Ir", 2.752, 8.277, 9.622], ["Ir", 1.944, 3.649, 9.839], ["Ir", -0.337, 10.37, 10.127], ["Ir", 3.53, 5.835, 10.333], ["Ir", 2.74, 1.235, 10.42], ["Ir", 0.396, 7.948, 10.921], ["Ir", -0.431, 3.339, 11.244], ["Ir", 1.162, 5.451, 11.621], ["Ir", 2.041, 9.923, 11.651], ["Ir", 0.327, 0.801, 11.647], ["Ir", 2.681, 0.801, 12.857], ["Ir", -0.313, 9.923, 12.854], ["Ir", 3.517, 5.451, 12.883], ["Ir", 1.923, 3.339, 13.26], ["Ir", 2.75, 7.948, 13.583], ["Ir", 0.386, 1.235, 14.084], ["Ir", 1.175, 5.835, 14.171], ["Ir", 2.018, 10.37, 14.377], ["Ir", -0.41, 3.649, 14.666], ["Ir", 0.398, 8.277, 14.882], ["Ir", 2.732, 1.55, 15.314], ["Ir", 3.531, 6.161, 15.451], ["Ir", -0.376, 10.757, 15.727], ["Ir", 1.95, 4.0, 15.982], ["Ir", 2.749, 8.61, 16.229], ["Ir", 0.382, 1.858, 16.618], ["Ir", 1.179, 6.474, 16.795], ["Ir", 1.975, 11.09, 17.032], ["Ir", -0.401, 4.324, 17.319], ["Ir", 0.393, 8.943, 17.569], ["Ir", 2.742, 2.171, 17.889], ["Ir", 3.537, 6.792, 18.117], ["Ir", 1.183, -0.003, 18.379], ["Ir", 1.956, 4.643, 18.638], ["Ir", 2.747, 9.267, 18.88], ["Ir", 0.388, 2.487, 19.213], ["Ir", 1.181, 7.118, 19.444], ["Ir", 3.534, 0.324, 19.705], ["Ir", -0.394, 4.962, 19.954], ["Ir", 0.393, 9.591, 20.204], ["Ir", 2.744, 2.812, 20.507], ["Ir", 3.533, 7.445, 20.759], ["Ir", 1.179, 0.647, 21.014], ["Ir", 1.963, 5.286, 21.285]], "upper_crystal": {"fills_the_heights_above_A": 21.415, "vectors_A": [[-4.7091, 0.0, 0.0], [1.5697, -11.4276, 0.0], [0.7849, 4.6357, 0.2641]], "atoms_A": [["Ir", 1.177, 0.0, 18.378]]}}, "notes_on_the_results": {"doubts": ["In the transmission's longer slab r²SCAN leaves a force of 0.10 eV/Å on a relaxed atom."]}, "run_times": ["r²SCAN relaxation between two leads, in our DFT code (122 atoms): 17 s on one H200.", "r²SCAN transmission in our DFT code (182 atoms): 3,256 s on 32 vCPUs (AMD EPYC).", "PBEsol transmission in our DFT code (182 atoms): 1,552 s on 32 vCPUs (AMD EPYC).", "LAK transmission in our DFT code (182 atoms): 5,291 s on 32 vCPUs (AMD EPYC).", "PBEsol+SOC transmission in our DFT code (182 atoms): 921 s on one H100."]}